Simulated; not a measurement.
{"formula": "Sr2AgFe2N3", "space_group": "C2/c", "property": "magnetic ordering temperature, exchange couplings and magnons", "method": {"name": "r²SCAN linear response, with a classical Monte Carlo", "program": "The DFT code and UppASD 6.0.2", "known_error": "On insulators it came within a fifth of the measured ordering temperature for 10 of 16 in our first test, but within a quarter for only 3 of 11 in a second, where it gave 0.5 to 5 times the measured one."}, "notes": ["The spins are turned slightly, with all the electrons free to relax, and the energy is mapped on E = −Σ J e·e over pairs of unit vectors, so a positive J favours parallel spins.", "The response is on a k-mesh of 60 points, with 332 empty bands and a smearing of 0.05 eV.", "The Curie–Weiss temperature is much rougher than an ordering temperature, and can have the wrong sign where couplings compete.", "A coupling's neighbours are the number of such pairs that an atom of its first site has, on average.", "With the same couplings, quantum spins S would have mean-field and Curie–Weiss temperatures (S + 1)/S times as large as these classical ones.", "For Cr, Mn, Fe and Ni, r²SCAN's couplings are about 1.1 to 1.7 times too strong (judging by Alaei et al., arXiv:2504.15764). Classical spins order too low, which partly hides that in the temperature.", "The remaining notes are on the crystal's structure and ground state.", "r²SCAN can choose the wrong magnetic order, or give one to a crystal that really has none.", "r²SCAN puts the magnetic metals Cr, Fe and Co too low in energy beside many of their compounds, so this crystal's energy above the hull may be too high."], "caution": "Some of these results are doubtful; see the notes after them.", "structure": {"cell": {"a": 6.74, "b": 11.357, "c": 6.721, "beta": 90.94}, "sites": [["Ag", "4e", 0, 0.1829, 0.25], ["Sr", "8f", 0.2515, 0.4326, 0.102], ["Fe", "8f", 0.1287, 0.297, 0.6069], ["N", "4e", 0, 0.5868, 0.25], ["N", "8f", 0.15, 0.136, 0.5338]], "relaxed_in": "r²SCAN", "starting_structure": "a calculated one from the Open Quantum Materials Database"}, "values": {"neel_temperature_K": null, "mean_field_temperature_K": 1630, "curie_weiss_temperature_K": -1660, "model_keeps_the_order": true, "magnon_bandwidth_meV": 289, "fastest_magnon_speed_km_per_s": 110, "mean_spins_with_what_they_induce_μB": {"Fe": 2.96}, "chief_couplings": [{"pair": "Fe–Fe", "distance_Å": 2.44, "neighbours": 1, "spins": "opposed", "J_meV": -251.9}, {"pair": "Fe–Fe", "distance_Å": 2.61, "neighbours": 1, "spins": "opposed", "J_meV": -153.7}, {"pair": "Fe–Fe", "distance_Å": 4.84, "neighbours": 2, "spins": "opposed", "J_meV": -5.0}, {"pair": "Fe–Fe", "distance_Å": 5.07, "neighbours": 1, "spins": "parallel", "J_meV": -7.6}, {"pair": "Fe–Fe", "distance_Å": 5.33, "neighbours": 1, "spins": "parallel", "J_meV": 6.5}, {"pair": "Fe–Fe", "distance_Å": 5.71, "neighbours": 2, "spins": "half opposed", "J_meV": 1.5}, {"pair": "Fe–Fe", "distance_Å": 7.48, "neighbours": 1, "spins": "opposed", "J_meV": -9.5}]}, "ground_state": {"method": "r²SCAN", "program": "dft", "energy_above_hull_meV_per_atom": 18, "magnetic_order": "antiferromagnetic"}, "notes_on_the_results": {"notes": ["In this calculation it is an insulator.", "All of one atom's couplings add up to: Fe +421 meV. In such a sum each counts as positive where it favours this order. The model fades them out between 7 and 14 Å, and each sum is of the faded ones, though the chief couplings are given whole. In the model, parallel spins lie 425 meV per spin above this order, with the structure held.", "This order isn't quite stable in the model, but cooling it in UppASD finds nothing that is lower by a thousandth of its energy.", "In a classical Monte Carlo (UppASD) it orders at 185 K, against 1630 K in mean field. Many other orders have almost the same energy, and the order in which the simulated sample began may only be frozen in, so the Monte Carlo's figure is an upper bound.", "The magnons are from linear spin-wave theory without anisotropy. The long waves' speed in the slowest direction couldn't be settled.", "The remaining notes are on the crystal's structure and ground state.", "Without a U, the gap in r²SCAN of a compound with moments on an open d shell can be several times too narrow."]}, "run_times": {"this_property": ["r²SCAN single point (32 atoms, 36 k-points, spin-polarised, light settings): 15 s on 16 vCPUs (AMD EPYC).", "r²SCAN single point with exchange couplings (32 atoms, 60 k-points, spin-polarised): 43 min on 16 vCPUs (AMD EPYC).", "UppASD, classical Heisenberg Monte Carlo temperature scan with the model's ground state and spin waves (8 spins and 732 couplings per cell, supercells of some thousands of spins): 24 s on 16 vCPUs (AMD EPYC).", "Together these used 12 vCPU-hours."]}}